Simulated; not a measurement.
{"formula": "BaHfSeS2", "space_group": "P4/mmm", "property": "relaxed structure and formation energy", "method": {"name": "r²SCAN+rVV10", "program": "dft", "known_error": "On compounds with a large volume per atom in our tests, it missed measured formation enthalpies by 0.06 eV per atom and volumes by 1.7% on average. Its competing phases and elements may have used one too. Put on one zero, their energies agreed within 0.13 meV per atom in nine of ten, but about one magnetic run in fifty ended in another state."}, "notes": ["A learned potential took the relaxation's first steps, and DFT finished it. No distortion of lower symmetry was looked for, except any that an order of spins or orbitals brings, so the crystal may be unstable against one.", "The values with spin–orbit coupling rest on a further run, with no atom moved. All the others leave it out.", "The hull is built from a list of measured and predicted phases of these elements, in the same method. Most of those were relaxed by a learned potential and then loosely by DFT, which in a few left the potential's cell as it was.", "In our tests the cohesive energies of 22 transition metals missed by 0.4 eV per atom on average, and a compound carries its elements' errors in proportion.", "The formation energy is relative to bcc Ba, hcp Hf, trigonal Se and orthorhombic S₈.", "Our list of phases has no other structure of this formula, so none was compared.", "With spin–orbit coupling a gap in r²SCAN+rVV10 is usually too narrow, so it needn't be nearer the real one than the gap without."], "caution": "Some of these results are doubtful; see the notes after them.", "values": {"formation_energy_eV_per_atom": -2.037, "energy_above_hull_meV_per_atom": 58, "cohesive_energy_eV_per_atom": 5.59, "band_gap_eV": 0.81, "gap_is_direct": false, "least_direct_gap_eV": 1.17, "density_g_per_cm3": 5.91, "volume_Å3_per_atom": 25.8, "magnetic_order": "none", "formation_energy_with_spin_orbit_eV_per_atom": -2.036, "band_gap_with_spin_orbit_eV": 0.71, "least_direct_gap_with_spin_orbit_eV": 1.0, "dimensions_of_bonding": 3, "is_polar": false, "nearest_neighbours_Å": {"Hf–S": 2.48, "Hf–Se": 2.62, "Ba–Se": 3.51}, "neighbours": {"Ba": "4 Se at 3.51 Å and 8 S at 3.61 Å [BaSe₄S₈ cuboctahedron]", "Hf": "4 S at 2.48 Å and 2 Se at 2.62 Å [HfS₄Se₂ octahedron]", "Se": "2 Hf at 2.62 Å (180° apart) and 4 Ba at 3.51 Å", "S": "2 Hf at 2.48 Å (180° apart) and 4 Ba at 3.61 Å"}, "lowest_mixture_of_other_formulas": [{"formula": "Ba2HfSe2S2", "space_group": "I4/mmm", "share_of_atoms": 0.7, "formation_energy_eV_per_atom": -2.219, "structure_is_from": "Alexandria"}, {"formula": "HfS2", "space_group": "P-3m1", "share_of_atoms": 0.3, "formation_energy_eV_per_atom": -1.806, "structure_is_from": "the Materials Project"}], "energy_above_that_mixture_meV_per_atom": 58}, "structure": {"cell": {"a": 4.964, "c": 5.233}, "sites": [["Ba", "1a", 0, 0, 0], ["Hf", "1d", 0.5, 0.5, 0.5], ["Se", "1c", 0.5, 0.5, 0], ["S", "2e", 0, 0.5, 0.5]], "relaxed_in": "r²SCAN+rVV10", "before_relaxation": {"source": "a calculated one from the Alexandria database", "space_group": "P4/mmm", "cell": {"a": 4.998, "c": 5.29}, "sites": [["Ba", "1a", 0, 0, 0], ["Hf", "1d", 0.5, 0.5, 0.5], ["Se", "1c", 0.5, 0.5, 0], ["S", "2e", 0, 0.5, 0.5]]}}, "notes_on_the_results": {"notes": ["Through its 4 Se and 8 S, Ba shares faces with 6 Ba and 8 Hf, and corners with 12 Ba. Through its 2 Se and 4 S, Hf shares faces with 8 Ba, and corners with 6 Hf (Hf–S/Se–Hf 180°).", "No moments survive from a start with parallel spins.", "The band gap is indirect, from A to Γ. The least direct gap lies at Γ.", "At its size, the gap in r²SCAN+rVV10 is typically 20 to 40% too narrow, by our tests, and can be under half the real one."]}, "run_times": {"relaxation_and_ground_state": ["The learned potential PET-MAD, first guess at the structure, which DFT may not use (5 atoms): 15 s on 4 vCPUs (AMD EPYC).", "r²SCAN+rVV10 single point, 3 runs (5 atoms): from 8 s (5×5×5 k-mesh) to 10 s (5×5×5 k-mesh, spin-polarised) on 4 vCPUs (AMD EPYC), summing to 27 s.", "r²SCAN+rVV10 relaxation, 2 runs (5 atoms): 11 s (5×5×5 k-mesh, 4 steps) and 11 s (128 k-points, 2 steps) on 4 vCPUs (AMD EPYC).", "r²SCAN+rVV10 single point with band energies, 2 runs (5 atoms, 192 k-points): 9 s (bands at 13 k-points) and 22 s (bands at 100 k-points) on 4 vCPUs (AMD EPYC).", "r²SCAN+rVV10+SOC single point with band energies (5 atoms, 5×5×5 k-mesh, bands at 11 k-points): 15 s on 4 vCPUs (AMD EPYC).", "r²SCAN+rVV10+SOC single point with band energies (5 atoms, 5×5×5 k-mesh, with a search for the band edges over many further k-points): 9 s on 16 vCPUs (AMD EPYC).", "Together these used 9.7 vCPU-minutes."]}}